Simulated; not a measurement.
{"property": "capture of carriers at a defect's level", "host": "monoclinic HfO₂", "formula": "HfO2", "space_group": "P2_1/c", "defect": "an interstitial F", "symbol": "F_i", "level": "(0/-1)", "method": "Every value is calculated by DFT, and not measured, in our plane-wave PAW DFT code. Each is under its method's name: the screened hybrid HSE06; DD-r²SCAN, which is r²SCAN with a share of 1/ε∞ = 0.22 of unscreened exact exchange; the middle-range hybrid HISS; or plain r²SCAN, whose gap is too narrow. The cell has 144 sites, on r²SCAN's lattice, with one mean-value k-point and smooth cutoffs centred on 510 eV (HSE06 and HISS) and 570 eV (DD-r²SCAN and r²SCAN). Each charge's start came from a search of many sites, shapes and spins in r²SCAN and HSE06, on an earlier build. HSE06 relaxed those starts. To find two states that a downhill path joins, one charge's structure is then given the other charge and relaxed. Each method relaxed both states at those spins, and followed each along the line through the minima, with closed shells kept unpolarised. Lower electronic states were searched for at both minima's structures, and not at the other points. The points take a looser SCF tolerance than the default, which moved a test's energy by under 0.2 meV. Where the carrier leaves its orbital on the defect, the difference of the two curves is extended as a straight line. Levels have Kumagai and Oba's correction (Phys. Rev. B 89, 195205), and count from that method's own band edges. The ions beyond the cell are added, as a second vibration that a point charge displaces, to the relaxation energies, Huang–Rhys factors, light, barriers and cross-sections. Cross-sections follow Alkauskas, Yan and Van de Walle (Phys. Rev. B 90, 075202), on each method's anharmonic curves. All take HSE06's electron–phonon coupling with the bands within 26 meV of the edge, uncorrected for the cell's charge, and a point charge's Sommerfeld factor at HSE06's harmonic mean mass. That analysis is by our own code. There is no spin–orbit coupling, dispersion term, vibrational entropy or narrowing of the gap by vibrations.", "lab_check": {"result": "This kind missed most of the marks that were set before it was compared with measurements. Only its levels passed. The figures are HSE06's, mostly for Si, Ge and GaN, and no gate oxide or silicon nitride was checked.", "levels": "Passed in HSE06 and DD-r²SCAN, and missed in the other two. 55 of 57 were found, and missed by 0.13 eV on average (10% of the gap), and by up to 0.67. DD-r²SCAN's missed by 0.13, HISS's by 0.18 and r²SCAN's by 0.28. Differences within a host missed by 0.14 eV, which is 90% of their mean size, though those over 0.2 eV had the right sign in 93% of pairs. The only three in oxides (Ga₂O₃ and ZnO) were all about 0.4 eV too shallow (34 to 71% of their depth). HSE06's gaps of GaN and AlN are 8% too narrow, and the other hybrids' 5 to 16% too wide. Oxides' gaps may be further off.", "relaxation_energies": "Missed. 20 were too large by 0.17 eV on average (53% of the measured mean), as an offset and not a factor, and the other hybrids' were larger still. In GaN about 0.07 eV of that comes from how the measured ones are defined. Changes within a host were good to 28%, and those over 0.1 eV had the right sign in 96% of pairs. Ten phonon energies were 37% too low, largely as they leave out the ions beyond the cell.", "light": "Missed. All 16 energies were too low, by 0.45 eV on average (17%; DD-r²SCAN's missed by 12% and HISS's by 11%) and by up to 1.3 in ZnO, though changes over 0.2 eV within a host all had the right sign. Ten widths in GaN were within 11% on average, but their order was unreliable.", "cross_sections": "Missed badly. 30 of 44 got a value. The 16 that release under three times their relaxation energy were off by a median factor of 10, and by up to 10⁵. The other 14 were off by a median factor of about 6,000, and by up to 10¹⁰ or more, nearly all too low, as were all 7 at attractive centres.", "barriers": "Missed. The cross-sections' own had a value for only 11, which missed by 0.02 eV on average, or as much as their size. Of the 16 classical barriers on the curves, 8 were under 0.1 eV, and the rest were 0.12 to 2.3 eV. So a high barrier or a small cross-section here doesn't show that the real capture is slow."}, "known_error": "A random sample, of 69 levels of 25 defects, was repeated in HSE06 in a cell about twice as large, at one k-point. In gaps over 2 eV the levels moved by 0.3% of the gap on average, the relaxation energies by 1.5% of their mean and the barriers by 5% of theirs. In narrower gaps those were 1.3%, 7% and 27%, the last mostly in a few cases. Cross-sections typically moved under twofold, but at worst by over 10⁵ (in Ge). By the later, fuller set of those repeats, about one in nine distances between the minima, and one in seven Huang–Rhys factors, moved by 10% or more. Searching 26 crossings in all coordinates changed their barriers by about 20% of their mean, and lowered 5 by over 0.1 eV. In a small cell, VASP's HSE06 repeated 172 sums of the two relaxation energies to 0.3% of their mean in the wider gaps, and to 0.5% in the narrower. In one more it ended in another electronic state, and was 55% higher. A barrier that rests on an extended curve is rough. Searching 61 defects again, with three times the random moves, found a lower state at 7 of their 183 stable charges (4%).", "definitions": "Q is the mass-weighted distance along the straight line from the higher charge's minimum (x = 0) to the lower's (x = 1). A charge's relaxation energy is its energy at the other's structure above its own minimum. Its phonon energy is from the cell's curvature along Q about that minimum, and its Huang–Rhys factor counts the phonons in its relaxation. A barrier on the curves is the least classical energy at which the two states meet, with the carrier at its band's edge. Tunnelling or a crossing off the line can make a real activation energy far lower, and a repulsive centre's field adds to it. Marcus's is (released − λ)²/4λ, for the mean relaxation energy λ, where the two are within twofold. A capture is inverted if it releases more than the final charge's relaxation energy. Light's energies are vertical ones, between the level and that band's edge. They're given where they lie in the gap and both charges keep the carrier on the defect, and don't show that it glows. A width is at half height, for a Gaussian. It takes one vibration along the line for all those in the cell, and so is narrower than they would give wherever soft and stiff ones both take part. A cross-section is for direct capture by many phonons alone, into one final structure, and is the coefficient over √(3kT/m), with the density-of-states mass. It leaves out capture through excited or hydrogen-like states, other vibrations, Auger capture and light, so a real one can be far larger. The carrier is taken to be in its band, though many oxides trap holes by themselves. A host's atom between the sites, with an empty site beside it, has sometimes just swung aside by about 1 Å, with its bonds whole. A small v is a vacancy.", "notes_with_values_in_HSE06_unless_they_name_another_method": ["In this host HSE06 traps a hole with no defect, about 0.11 eV from its band's edge. So a defect binds one only by as much as its level is deeper than that.", "Some of these results are doubtful; see the notes after them."], "band_gap_eV": {"HSE06": 5.72, "DD-r²SCAN": 6.58, "HISS": 6.58, "r²SCAN": 4.59}, "level_above_valence_band_eV": {"HSE06": 1.73, "DD-r²SCAN": 2.2, "HISS": 2.24, "r²SCAN": 1.01}, "distance_between_the_minima_u½Å": {"HSE06": 4.14, "DD-r²SCAN": 4.19, "HISS": 4.22, "r²SCAN": 3.91}, "longest_move_of_an_atom_Å": {"HSE06": 0.33, "DD-r²SCAN": 0.32, "HISS": 0.31, "r²SCAN": 0.32}, "part_of_each_relaxation_energy_from_ions_beyond_the_cell_eV": 0.28, "states": [{"charge": 0, "net_spin_μB": 1, "structure_in_HSE06": "One O lies between the sites, with 5 O at 2.07 to 2.66 Å, 3 Hf at 2.18 to 2.38 Å and 1 F at 2.29 Å. One F lies 0.84 Å from a 3-fold site of O, with 3 Hf at 2.19 to 2.27 Å and 6 O at 2.29 to 2.57 Å. Those two atoms are 2.29 Å apart.", "relaxation_is_a_rough_one_from_an_extended_curve_in": "r²SCAN", "relaxation_energy_eV": {"HSE06": 1.52, "DD-r²SCAN": 1.61, "HISS": 1.71, "r²SCAN": 1.25}, "phonon_energy_meV": {"HSE06": 26, "DD-r²SCAN": 26, "HISS": 26, "r²SCAN": 25}, "Huang_Rhys_factor": {"HSE06": 51.0, "DD-r²SCAN": 54.0, "HISS": 57.0, "r²SCAN": 42.0}}, {"charge": -1, "net_spin_μB": 0, "structure_in_HSE06": "One O lies between the sites, with 3 Hf at 2.06 to 2.34 Å, 1 F at 2.30 Å and 3 O at 2.43 to 2.64 Å. One F lies between the sites, with 4 Hf at 2.15 to 2.65 Å and 6 O at 2.29 to 2.71 Å. A 3-fold site of O is empty, 1.27 Å from the O and 1.12 Å from the F. Those two atoms are 2.30 Å apart.", "relaxation_energy_eV": {"HSE06": 1.89, "DD-r²SCAN": 1.92, "HISS": 1.99, "r²SCAN": 1.7}, "phonon_energy_meV": {"HSE06": 29, "DD-r²SCAN": 29, "HISS": 29, "r²SCAN": 28}, "Huang_Rhys_factor": {"HSE06": 59.0, "DD-r²SCAN": 60.0, "HISS": 62.0, "r²SCAN": 53.0}}], "electron_capture": {"reaction": "F_i(0) + e⁻ → F_i(-1)", "centre": "neutral", "energy_released_eV": {"HSE06": 3.99, "DD-r²SCAN": 4.38, "HISS": 4.34, "r²SCAN": 3.58}, "Marcus's_barrier_eV": {"HSE06": 0.77, "DD-r²SCAN": 0.97, "HISS": 0.84, "r²SCAN": 0.75}, "emitted_light_eV": {"HSE06": 2.11, "DD-r²SCAN": 2.46, "HISS": 2.35, "r²SCAN": 1.88}, "its_width_at_0_K_eV": {"HSE06": 0.63, "DD-r²SCAN": 0.63, "HISS": 0.64, "r²SCAN": 0.61}, "absorbed_light_that_frees_the_carrier_eV": {"HSE06": 5.52, "DD-r²SCAN": 5.99, "HISS": 6.05}, "doubts_on_the_cross_section": "With the coupling at F_i(0) instead, HSE06 gives 6.6e-22 cm².", "direct_multiphonon_cross_section_at_300_K_cm²": {"HSE06": 1e-23, "DD-r²SCAN": "under 1e-24", "HISS": "under 1e-24", "r²SCAN": 6.5e-23}, "in_HSE06": {"coupling_eV_per_u½Å": 0.0007, "coupling_taken_at": "F_i(-1)", "Sommerfeld_factor_at_300_K": 1.0, "coefficient_at_300_K_cm³_per_s": 9.5e-17, "cross_section_cm²": {"150 K": "under 1e-24", "450 K": 2.3e-22}, "its_activation_energy_near_300_K_eV": 0.2}}, "hole_capture": {"reaction": "F_i(-1) + h⁺ → F_i(0)", "centre": "attractive", "energy_released_eV": {"HSE06": 1.73, "DD-r²SCAN": 2.2, "HISS": 2.24, "r²SCAN": 1.01}, "barrier_rests_on_an_extended_curve_in": "HSE06, DD-r²SCAN, HISS and r²SCAN", "barrier_on_the_curves_eV": {"HSE06": 0.01, "DD-r²SCAN": 0.07, "HISS": 0.05, "r²SCAN": 0.02}, "Marcus's_barrier_eV": {"HSE06": 0.0, "DD-r²SCAN": 0.03, "HISS": 0.02, "r²SCAN": 0.04}, "emitted_light_eV": {"HSE06": 0.2, "DD-r²SCAN": 0.59, "HISS": 0.53}, "absorbed_light_that_frees_the_carrier_eV": {"HSE06": 3.61, "DD-r²SCAN": 4.12, "HISS": 4.23, "r²SCAN": 2.71}, "direct_multiphonon_cross_section_at_300_K_cm²": {"HSE06": 1.2e-14, "DD-r²SCAN": 2.2e-15, "HISS": 3.6e-15, "r²SCAN": 7.9e-15}, "its_range_among_the_hybrids_in_decades": 0.7, "in_HSE06": {"coupling_eV_per_u½Å": 0.004, "coupling_taken_at": "F_i(0)", "Sommerfeld_factor_at_300_K": 15.0, "coefficient_at_300_K_cm³_per_s": 7.9e-08, "cross_section_cm²": {"150 K": 2.4e-14, "450 K": 7.6e-15}, "its_activation_energy_near_300_K_eV": -0.03}}, "agreement_between_methods": {"the_level_lies": {"in the gap's lower half": "HSE06, DD-r²SCAN, HISS and r²SCAN"}, "the_lower_barrier_on_the_curves_is": {"the hole's": "HSE06, DD-r²SCAN, HISS and r²SCAN"}, "the_electron's_capture_is": {"inverted": "HSE06, DD-r²SCAN, HISS and r²SCAN"}, "the_hole's_capture_is": {"inverted": "HSE06, DD-r²SCAN and HISS", "not inverted": "r²SCAN"}, "range_of_λ_among_the_hybrids_as_percent_of_its_mean": 8}, "atoms_in_HSE06": {"orbital_that_takes_the_carrier": "By Löwdin's projections at x = 0.5 and one k-point, which can make like atoms differ, it has 53% on O1 (mostly p) and 29% on O2 (mostly p), and 1% on the half of the atoms that is furthest from the defect.", "bonds_and_near_distances_that_change_most_Å_from_0_to_-1": ["O1–O2 2.07 → 2.43", "Hf3–O1 2.377 → 2.058", "Hf5–F1 2.913 → 2.650", "Hf3–O10 2.182 → 2.403", "Hf1–O1 2.175 → 2.339", "Hf3–F1 2.261 → 2.387", "O11–Hf1 2.272 → 2.370"], "columns": "atom | place at x = 0, in Å from the defect's middle | move to x = 1, in Å | moments at x = 0 and 1, in μB | Bader charges likewise", "nearest_atoms": ["O1 | -0.34 0.50 0.97 | -0.01 0.06 -0.33 | 0.59 0.00 | -0.96 -1.34", "F1 | 0.34 -0.50 -0.97 | 0.05 -0.26 -0.13 | 0.00 0.00 | -0.81 -0.82", "O2 | -0.54 -1.03 2.35 | -0.03 -0.06 0.06 | 0.34 0.00 | -1.15 -1.34", "Hf1 | -1.53 0.77 2.77 | 0.07 -0.05 -0.08 | 0.00 0.00 | 2.78 2.77", "Hf2 | -1.17 -1.44 0.31 | 0.07 0.04 0.01 | 0.00 0.00 | 2.79 2.77", "Hf3 | 1.66 1.14 -0.14 | -0.17 -0.04 0.06 | 0.01 0.00 | 2.80 2.77", "Hf4 | -0.76 0.74 -2.51 | -0.01 -0.01 0.01 | 0.00 0.00 | 2.77 2.76", "O3 | 0.49 -0.67 -3.31 | 0.02 0.07 -0.07 | 0.00 0.00 | -1.34 -1.34", "O4 | 0.61 2.78 0.46 | 0.06 0.11 -0.02 | 0.03 0.00 | -1.33 -1.34", "O5 | 2.85 -0.38 -1.42 | 0.00 0.00 0.02 | 0.00 0.00 | -1.40 -1.40", "O6 | -2.18 -0.35 -1.39 | -0.02 0.01 -0.03 | 0.00 0.00 | -1.41 -1.41", "O7 | 0.54 -2.54 0.58 | 0.00 -0.04 0.04 | 0.00 0.00 | -1.35 -1.35", "O8 | 0.92 1.77 -2.02 | -0.01 -0.03 0.03 | 0.00 0.00 | -1.36 -1.36", "O9 | -2.80 -0.33 1.20 | 0.02 0.00 -0.01 | 0.00 0.00 | -1.40 -1.41", "Hf5 | 2.13 -1.83 -2.85 | -0.03 0.03 0.02 | 0.00 0.00 | 2.78 2.79", "O10 | 3.24 2.25 -1.15 | 0.03 0.03 -0.04 | 0.00 0.00 | -1.41 -1.41", "O11 | -2.68 2.29 4.01 | 0.01 0.00 -0.01 | 0.00 0.00 | -1.41 -1.41"]}, "curves_in_HSE06": {"columns": "x | Q in u½Å | the cell's energy in eV above its own minimum, of F_i(0) | of F_i(-1). Brackets mark a point that the curve leaves out, as one charge's electrons are changing their state there or before it, and a dash one that wasn't obtained.", "points": ["-1.25 | -5.16 | 2.622 | (7.452)", "-0.95 | -3.91 | 1.424 | (6.000)", "-0.64 | -2.66 | 0.620 | 4.339", "-0.33 | -1.35 | 0.152 | 2.825", "0.00 | 0.00 | 0.000 | 1.604", "0.25 | 1.03 | 0.083 | 0.906", "0.50 | 2.07 | 0.326 | 0.406", "0.75 | 3.10 | 0.717 | 0.103", "1.00 | 4.14 | 1.239 | 0.000", "1.29 | 5.35 | (1.733) | 0.148", "1.58 | 6.56 | – | 0.613", "1.87 | 7.75 | – | 1.414", "2.17 | 8.96 | – | 2.614"]}, "host_crystal": {"primitive_cell_Å": ["5.1136 0.0000 -0.0068", "0.0000 5.1816 0.0000", "-0.8647 0.0000 5.2237"], "supercell_matrix": [[-1, 2, -1], [1, 2, 1], [2, -1, -1]], "nearest_image_Å": 12.4, "means_over_directions_in_r²SCAN": {"optical_permittivity": 4.55, "static_permittivity": 17.6, "mean_longitudinal_optical_phonon_meV": 83}, "masses_of_one_band_and_valley_in_HSE06": {"electron": {"density_of_states": 1.6, "harmonic_mean": 1.3}, "hole": {"density_of_states": 3.1, "harmonic_mean": 2.7}}}, "notes_on_the_results": {"notes_with_values_in_HSE06_unless_they_name_another_method": ["This F_i(-1) lies 0.43 eV above the lowest that was found at that charge, and so is metastable. The level between the two charges' lowest states is at 1.30 eV from the valence band's edge."]}, "run_times": ["HSE06 relaxation and search for lower electronic states in our DFT code, 4 runs (145 atoms): 31 to 51 s each on one H100.", "HSE06 in our DFT code: both charges' relaxations, the points of both curves, and the searches for lower electronic states (145 atoms): 214 s on one H100.", "HSE06 relaxation of the perfect supercell, and band edges in the primitive cell, in our DFT code (144 atoms): 19 s on one H200.", "HSE06 electron–phonon couplings with the band edges in our DFT code (145 atoms): 167 s on one H100.", "DD-r²SCAN in our DFT code: both charges' relaxations, the points of both curves, and the searches for lower electronic states (145 atoms): 298 s on one H100.", "DD-r²SCAN relaxation of the perfect supercell, and band edges in the primitive cell, in our DFT code (144 atoms): 26 s on one H200.", "HISS in our DFT code: both charges' relaxations, the points of both curves, and the searches for lower electronic states (145 atoms): 281 s on one H100.", "HISS relaxation of the perfect supercell, and band edges in the primitive cell, in our DFT code (144 atoms): 49 s on one H200.", "r²SCAN in our DFT code: both charges' relaxations, the points of both curves, and the searches for lower electronic states (145 atoms): 1,456 s on 32 vCPUs (AMD EPYC 9755).", "r²SCAN relaxation of the perfect supercell, and band edges in the primitive cell, in our DFT code (144 atoms): 21 s on 32 vCPUs (AMD EPYC)."]}